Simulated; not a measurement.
{"series": "Ions by the loss of H from SiHₙ(NH2), in the gas", "what_changes": "the number of H ligands, n", "about": "These values are gathered from the members' own records, and the series may have further members that aren't given here. A pair of members is compared in the methods that have both. The methods disagree on it if two put it in opposite orders, each by more than any stated margin, and it's otherwise too close to tell if one is within that margin. Signs are counted likewise. A percentage is null where the mean size is within the margin. Agreement between methods doesn't show that they're right.", "quantities": [{"quantity": "the threshold at 0 K of dissociative attachment, with the electron on what is lost, in eV", "methods_and_checks": ["A threshold is the least energy that an electron has to bring for the parts at rest, with no barrier or resonance calculated, and a negative one means that the step gives out energy. Single points in PySCF, in a triple-zeta basis with diffuse functions (quadruple zeta for CCSD(T)), on ωB97X-D3(BJ) structures, with a shared spin–orbit shift and, unless the value is vertical, zero-point energy. A member may never have been made. Each ion has the lowest form that any start reached. Other isomers weren't searched for, and may lie lower. Thresholds of attachment aren't checked against measurements."], "members": [{"member": "e⁻ + SiH(NH2) → Si(NH2) + H⁻", "ωB97M-V": 2.48, "PBE0-D3(BJ)": 2.45, "r²SCAN-D4": 2.38, "B2GP-PLYP-D3(BJ)": 2.6, "CCSD(T)": 2.48}, {"member": "e⁻ + SiH2(NH2) → SiH(NH2) + H⁻", "ωB97M-V": 1.29, "PBE0-D3(BJ)": 1.67, "r²SCAN-D4": 1.72, "B2GP-PLYP-D3(BJ)": 1.67, "CCSD(T)": 1.43}, {"member": "e⁻ + SiH3(NH2) → SiH2(NH2) + H⁻", "ωB97M-V": 3.1, "PBE0-D3(BJ)": 3.05, "r²SCAN-D4": 2.95, "B2GP-PLYP-D3(BJ)": 3.25, "CCSD(T)": 3.14}], "agreement": {"margin": 0.05, "all methods": {"on_each_member's_sign": {"agree": 3, "disagree": 0}, "on_each_pair's_order": {"agree": 3, "disagree": 0}}, "PBE0-D3(BJ) against ωB97M-V": {"on_each_member's_sign": {"agree": 3, "disagree": 0}, "on_each_pair's_order": {"agree": 3, "disagree": 0}, "mean_difference": 0.1, "mean_absolute_difference_as_percent_of_the_mean_size": 6.7, "mean_absolute_difference_in_changes_between_members_as_percent_of_their_mean_size": 23.8}, "r²SCAN-D4 against ωB97M-V": {"on_each_member's_sign": {"agree": 3, "disagree": 0}, "on_each_pair's_order": {"agree": 3, "disagree": 0}, "mean_difference": 0.06, "mean_absolute_difference_as_percent_of_the_mean_size": 9.9, "mean_absolute_difference_in_changes_between_members_as_percent_of_their_mean_size": 32.0}, "B2GP-PLYP-D3(BJ) against ωB97M-V": {"on_each_member's_sign": {"agree": 3, "disagree": 0}, "on_each_pair's_order": {"agree": 3, "disagree": 0}, "mean_difference": 0.217, "mean_absolute_difference_as_percent_of_the_mean_size": 9.5, "mean_absolute_difference_in_changes_between_members_as_percent_of_their_mean_size": 14.4}, "CCSD(T) against ωB97M-V": {"on_each_member's_sign": {"agree": 3, "disagree": 0}, "on_each_pair's_order": {"agree": 3, "disagree": 0}, "mean_difference": 0.06, "mean_absolute_difference_as_percent_of_the_mean_size": 2.6, "mean_absolute_difference_in_changes_between_members_as_percent_of_their_mean_size": 7.7}}}, {"quantity": "the threshold at 0 K of dissociative ionisation, in eV", "methods_and_checks": ["A threshold is the least energy that an electron has to bring for the parts at rest, with no barrier or resonance calculated, and a negative one means that the step gives out energy. Single points in PySCF, in a triple-zeta basis with diffuse functions (quadruple zeta for CCSD(T)), on ωB97X-D3(BJ) structures, with a shared spin–orbit shift and, unless the value is vertical, zero-point energy. A member may never have been made. Each ion has the lowest form that any start reached. Other isomers weren't searched for, and may lie lower. The check that follows covers only the members that are marked as within it. On 16 measured thresholds of dissociative ionisation (of halomethanes, three hydrides and three carbonyls), ωB97M-V is off by a mean of 0.25 eV (2.1%), which passes the limit of 3% that was set beforehand, as do its trends."], "members": [{"member": "e⁻ + SiH(NH2) → Si(NH2)⁺ + H + 2 e⁻", "ωB97M-V": 9.87, "PBE0-D3(BJ)": 10.0, "r²SCAN-D4": 10.08, "B2GP-PLYP-D3(BJ)": 9.9, "CCSD(T)": 10.03}, {"member": "e⁻ + SiH2(NH2) → SiH(NH2)⁺ + H + 2 e⁻", "ωB97M-V": 10.53, "PBE0-D3(BJ)": 10.58, "r²SCAN-D4": 10.63, "B2GP-PLYP-D3(BJ)": 10.51, "CCSD(T)": 10.64}, {"member": "e⁻ + SiH3(NH2) → SiH2(NH2)⁺ + H + 2 e⁻", "ωB97M-V": 10.44, "PBE0-D3(BJ)": 10.43, "r²SCAN-D4": 10.48, "B2GP-PLYP-D3(BJ)": 10.39, "CCSD(T)": 10.52}], "agreement": {"margin": 0.05, "all methods": {"on_each_member's_sign": {"agree": 3, "disagree": 0}, "on_each_pair's_order": {"agree": 3, "disagree": 0}}, "PBE0-D3(BJ) against ωB97M-V": {"on_each_member's_sign": {"agree": 3, "disagree": 0}, "on_each_pair's_order": {"agree": 3, "disagree": 0}, "mean_difference": 0.0567, "mean_absolute_difference_as_percent_of_the_mean_size": 0.6, "mean_absolute_difference_in_changes_between_members_as_percent_of_their_mean_size": 21.2}, "r²SCAN-D4 against ωB97M-V": {"on_each_member's_sign": {"agree": 3, "disagree": 0}, "on_each_pair's_order": {"agree": 3, "disagree": 0}, "mean_difference": 0.117, "mean_absolute_difference_as_percent_of_the_mean_size": 1.1, "mean_absolute_difference_in_changes_between_members_as_percent_of_their_mean_size": 25.8}, "B2GP-PLYP-D3(BJ) against ωB97M-V": {"on_each_member's_sign": {"agree": 3, "disagree": 0}, "on_each_pair's_order": {"agree": 3, "disagree": 0}, "mean_difference": -0.0133, "mean_absolute_difference_as_percent_of_the_mean_size": 0.3, "mean_absolute_difference_in_changes_between_members_as_percent_of_their_mean_size": 12.1}, "CCSD(T) against ωB97M-V": {"on_each_member's_sign": {"agree": 3, "disagree": 0}, "on_each_pair's_order": {"agree": 3, "disagree": 0}, "mean_difference": 0.117, "mean_absolute_difference_as_percent_of_the_mean_size": 1.1, "mean_absolute_difference_in_changes_between_members_as_percent_of_their_mean_size": 12.1}}}, {"quantity": "the threshold at 0 K of dissociative attachment, with the electron on what remains, in eV", "methods_and_checks": ["A threshold is the least energy that an electron has to bring for the parts at rest, with no barrier or resonance calculated, and a negative one means that the step gives out energy. Single points in PySCF, in a triple-zeta basis with diffuse functions (quadruple zeta for CCSD(T)), on ωB97X-D3(BJ) structures, with a shared spin–orbit shift and, unless the value is vertical, zero-point energy. A member may never have been made. Each ion has the lowest form that any start reached. Other isomers weren't searched for, and may lie lower. Thresholds of attachment aren't checked against measurements."], "members": [{"member": "e⁻ + SiH(NH2) → Si(NH2)⁻ + H", "note": "The singlet of Si(NH2)⁻ lies too close to its triplet to be sure of its spin.", "ωB97M-V": 3.32, "PBE0-D3(BJ)": 2.93, "r²SCAN-D4": 2.89, "B2GP-PLYP-D3(BJ)": 3.16, "CCSD(T)": 3.17}, {"member": "e⁻ + SiH2(NH2) → SiH(NH2)⁻ + H", "ωB97M-V": 2.21, "PBE0-D3(BJ)": 2.19, "r²SCAN-D4": 2.25, "B2GP-PLYP-D3(BJ)": 2.28, "CCSD(T)": 2.22}, {"member": "e⁻ + SiH3(NH2) → SiH2(NH2)⁻ + H", "ωB97M-V": 2.83, "PBE0-D3(BJ)": 2.77, "r²SCAN-D4": 2.83, "B2GP-PLYP-D3(BJ)": 2.92, "CCSD(T)": 2.87}], "agreement": {"margin": 0.05, "all methods": {"on_each_member's_sign": {"agree": 3, "disagree": 0}, "on_each_pair's_order": {"agree": 3, "disagree": 0}}, "PBE0-D3(BJ) against ωB97M-V": {"on_each_member's_sign": {"agree": 3, "disagree": 0}, "on_each_pair's_order": {"agree": 3, "disagree": 0}, "mean_difference": -0.157, "mean_absolute_difference_as_percent_of_the_mean_size": 5.6, "mean_absolute_difference_in_changes_between_members_as_percent_of_their_mean_size": 33.3}, "r²SCAN-D4 against ωB97M-V": {"on_each_member's_sign": {"agree": 3, "disagree": 0}, "on_each_pair's_order": {"agree": 3, "disagree": 0}, "mean_difference": -0.13, "mean_absolute_difference_as_percent_of_the_mean_size": 5.6, "mean_absolute_difference_in_changes_between_members_as_percent_of_their_mean_size": 42.3}, "B2GP-PLYP-D3(BJ) against ωB97M-V": {"on_each_member's_sign": {"agree": 3, "disagree": 0}, "on_each_pair's_order": {"agree": 3, "disagree": 0}, "mean_difference": 0.0, "mean_absolute_difference_as_percent_of_the_mean_size": 3.8, "mean_absolute_difference_in_changes_between_members_as_percent_of_their_mean_size": 22.5}, "CCSD(T) against ωB97M-V": {"on_each_member's_sign": {"agree": 3, "disagree": 0}, "on_each_pair's_order": {"agree": 3, "disagree": 0}, "mean_difference": -0.0333, "mean_absolute_difference_as_percent_of_the_mean_size": 2.4, "mean_absolute_difference_in_changes_between_members_as_percent_of_their_mean_size": 17.1}}}]}